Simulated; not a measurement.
{"formula": "Si64Se", "space_group": "P-43m", "property": "electric field gradients and quadrupole couplings", "method": {"name": "r²SCAN", "program": "dft", "known_error": "In our tests on 74 crystals, none a known magnet or with a U, 83 quadrupole couplings lay typically 10% from the measured ones, but small ones can be far off, and in four salts with nearly degenerate d orbitals Fe's Mössbauer splittings were mostly 1.6 to 3 times too large."}, "notes": ["The gradients are for atoms at rest. Vzz is the tensor's principal value of largest size. A site's number counts its element's sites in the structure's order.", "The gradients are those of the magnetic state, whose order, uneven filling of the orbitals or slight distortion can give a site a gradient or an asymmetry that the structure's symmetry forbids. Where it makes a site's atoms differ, the largest is given.", "The remaining notes are on the crystal's structure and ground state.", "r²SCAN can give a metal moments that are too large, or that the real one lacks, and can choose the wrong order."], "caution": "The crystal's structure or ground state is in some doubt; see the notes after the results.", "structure": {"cell": {"a": 10.947}, "sites": [["Si", "4e", 0.1309, 0.1309, 0.1309], ["Si", "4e", 0.2555, 0.2555, 0.2555], ["Si", "4e", 0.6251, 0.6251, 0.6251], ["Si", "4e", 0.7501, 0.7501, 0.7501], ["Si", "6f", 0.2572, 0, 0], ["Si", "6g", 0.2502, 0.5, 0.5], ["Si", "12h", 0.2512, 0.5, 0], ["Si", "12i", 0.1261, 0.1261, 0.6224], ["Si", "12i", 0.3763, 0.3763, 0.125], ["Se", "1a", 0, 0, 0]], "relaxed_in": "r²SCAN", "starting_structure": "a calculated one from the Open Quantum Materials Database"}, "values": {"sites": {"Si1": {"Vzz_1e21_V_per_m2": -0.14, "asymmetry": 0.0, "Vzz_axis": "along ⟨111⟩ (along its bonds to Se and Si)"}, "Si2": {"Vzz_1e21_V_per_m2": 0.12, "asymmetry": 0.0, "Vzz_axis": "along ⟨111⟩ (towards a neighbouring Si)"}, "Si3": {"Vzz_1e21_V_per_m2": -0.02}, "Si4": {"Vzz_1e21_V_per_m2": -0.02}, "Si5": {"Vzz_1e21_V_per_m2": -2.13, "asymmetry": 0.17, "Vzz_axis": "along ⟨110⟩"}, "Si6": {"Vzz_1e21_V_per_m2": 0.13, "asymmetry": 0.4, "Vzz_axis": "along ⟨110⟩"}, "Si7": {"Vzz_1e21_V_per_m2": -0.12, "asymmetry": 0.71, "Vzz_axis": "at 49° to its shortest bond (to Si)"}, "Si8": {"Vzz_1e21_V_per_m2": 0.35, "asymmetry": 0.12, "Vzz_axis": "at 44° to its shortest bond (to Si)"}, "Si9": {"Vzz_1e21_V_per_m2": -0.21, "asymmetry": 0.53, "Vzz_axis": "at 36° to its shortest bond (to Si)"}, "Se": {"Vzz_1e21_V_per_m2": 0.0}}}, "ground_state": {"method": "r²SCAN", "program": "dft", "energy_above_hull_meV_per_atom": 96, "magnetic_order": "antiferromagnetic", "kind_of_order_is_decided_in_this_method": false}, "notes_on_the_results": {"notes": ["At Si2, a coarser mesh of k-points changes the gradient by 5%.", "By Löwdin's projections, Si5's p orbital along the axis of Vzz holds 0.95 electrons, and the two across it 0.88 each on average; Si8's p orbital along the axis of Vzz holds 0.92 electrons, and the two across it 0.94 each on average; Si9's p orbital along the axis of Vzz holds 0.94 electrons, and the two across it 0.93 each on average. These counts move charge from anions to cations, so they compare only between sites with like neighbours, and to about 0.03 electron. In our tests an imbalance of under 0.2 electron followed the gradient poorly.", "At Si3 the asymmetry comes out as 0.00, with Vzz along ⟨111⟩ (towards a neighbouring Si). Only Vzz is given as a value, and it shows only that the gradient is near zero, since in a metal so small a one may be mostly the k-mesh's noise.", "At Si4 the asymmetry comes out as 0.00, with Vzz along ⟨111⟩ (towards a neighbouring Si). Only Vzz is given as a value, and it shows only that the gradient is near zero, since in a metal so small a one may be mostly the k-mesh's noise.", "The remaining notes are on the crystal's structure and ground state.", "The magnetic order is undecided, since the lowest states are too close to rank with confidence."]}, "run_times": {"this_property": ["r²SCAN single point with electric field gradients, 2 runs (130 atoms, spin-polarised): 7.0 min (3×3×3 k-mesh) and 9.4 min (4×4×4 k-mesh) on 16 vCPUs (AMD EPYC).", "r²SCAN single point (130 atoms, 128 k-points, spin-polarised): 27 min on 16 vCPUs (AMD EPYC).", "Together these used 12 vCPU-hours."]}}